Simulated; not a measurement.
{"formula": "Cu2SBr2", "space_group": "C2/m", "property": "electric field gradients and quadrupole couplings", "method": {"name": "r²SCAN", "program": "dft", "known_error": "In our tests on 74 crystals, 83 quadrupole couplings of various elements lay typically 10% from the measured ones, and within 25% four times in five, though small ones can be far off."}, "notes": ["The gradients are for atoms at rest. Vzz is the tensor's principal value of largest size. A coupling is the size of eQVzz/h, for the isotope's tabulated quadrupole moment Q (Stone, IAEA, INDC(NDS)-0833, 2021). A site's number counts its element's sites in the structure's order.", "The remaining notes are on the crystal's structure and ground state.", "r²SCAN binds monovalent Cu in halides too weakly against divalent Cu and the metal, by 0.3 to 0.5 eV for each Cu atom in our tests against measurement. So it makes the real CuCl, CuBr and CuI unstable, and halides with less Cu too stable."], "values": {"sites": {"Cu1": {"Vzz_1e21_V_per_m2": 1.8, "asymmetry": 0.57, "Vzz_axis": "at 17° to its shortest bond (to S)", "isotope": "63Cu", "quadrupole_coupling_size_MHz": 9.56, "highest_NQR_line_MHz": 5.03}, "Cu2": {"Vzz_1e21_V_per_m2": 1.74, "asymmetry": 0.55, "Vzz_axis": "along a", "isotope": "63Cu", "quadrupole_coupling_size_MHz": 9.25, "highest_NQR_line_MHz": 4.86}, "S": {"Vzz_1e21_V_per_m2": 16.7, "asymmetry": 0.25, "isotope": "33S", "quadrupole_coupling_size_MHz": 28.1, "highest_NQR_line_MHz": 14.2}, "Br1": {"Vzz_1e21_V_per_m2": -23.9, "asymmetry": 0.2, "isotope": "79Br", "quadrupole_coupling_size_MHz": 178, "highest_NQR_line_MHz": 89.6}, "Br2": {"Vzz_1e21_V_per_m2": -26.9, "asymmetry": 0.22, "isotope": "79Br", "quadrupole_coupling_size_MHz": 201, "highest_NQR_line_MHz": 101}}}, "structure": {"cell": {"a": 14.671, "b": 3.965, "c": 10.853, "beta": 131.63}, "sites": [["Cu", "4i", 0.0281, 0, 0.2887], ["Cu", "4i", 0.253, 0, 0.2326], ["S", "4i", 0.0647, 0, 0.1244], ["Br", "4i", 0.1811, 0, 0.8168], ["Br", "4i", 0.3792, 0, 0.5382]], "relaxed_in": "r²SCAN", "starting_structure": "a calculated one from the Alexandria database"}, "ground_state": {"method": "r²SCAN", "program": "dft", "energy_above_hull_meV_per_atom": 56, "magnetic_order": "none"}, "notes_on_the_results": {"notes": ["By Löwdin's projections, Cu1's d orbitals hold 9.73 electrons, and dxy + dx²−y² − (dxz + dyz)/2 − dz² is +0.10, with z along the axis of Vzz; Cu2's d orbitals hold 9.72 electrons, and dxy + dx²−y² − (dxz + dyz)/2 − dz² is +0.09, with z along the axis of Vzz. These counts move charge from anions to cations, so they compare only between sites with like neighbours, and to about 0.03 electron. A positive imbalance makes Vzz more positive, but uneven p orbitals, which aren't counted, often outweigh it.", "At S, Br1 and Br2, a coarser mesh of k-points may change the gradient by up to a quarter, or by 0.04 × 10²¹ V/m² where it is small."]}, "run_times": {"this_property": ["r²SCAN single point with electric field gradients, 2 runs (10 atoms): 38 s (882 k-points) and 46 s (1,728 k-points) on 16 vCPUs (Intel Xeon).", "r²SCAN single point (10 atoms, 432 k-points): 23 s on 16 vCPUs (Intel Xeon).", "Together these used 29 vCPU-minutes."]}}